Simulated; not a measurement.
{"formula": "ZnMnN", "space_group": "R3m", "property": "orbital make-up of the electronic states", "method": {"name": "r²SCAN, with Löwdin's projections of the states", "program": "our DFT code", "known_error": "In our tests on 61 crystals, our DFT code and VASP agreed within 0.05 eV on a centre and 1 point on a share nine times in ten, but another choice of orbitals often changes a share by 10 to 60% of itself, and typically moves a centre by 0.1 eV, or by 0.3 for an early metal's d and 0.7 for a metal's p."}, "notes": ["Our DFT code projects the states on free atoms' orbitals, made orthogonal by Löwdin's method, and our own script averages over energy, so counts and shares are approximate.", "A shell's centre is the mean energy of the middle 80% of its filled states, over all its element's atoms, and its marks are the means around their 10% and 90% points. Its count includes its share of the bonds, so a formally empty shell has one too.", "What a shell has below the lowest energy that is counted, as in the 2s bands of N, O and F, is left out, so its count can be short.", "In our tests against measurement (in arXiv:1505.05245 and arXiv:2007.11150), r²SCAN put the d states of Zn and Cd 1.6 to 3.2 eV too high.", "Energies are from the Fermi level, and states are counted down to −12 eV, or −17 for Zn 3d. A shell may have gaps between its marks, so its centre is a mean and needn't be a level. Weight in a distant band can pull a mark far out, and the centre too.", "Densities of states are of both spins, and are converged to about 5%, except beside narrow peaks and in dips. Those at the Fermi level are averaged over about 0.1 eV, so beside a steep edge they take in its tail.", "The rest of the states lies in shells that aren't named, such as most elements' outer s, or in no orbital, as between the atoms. Most metals' empty p shells aren't projected on, so their neighbours' counts and shares take in part of that weight.", "The remaining notes are on the crystal's structure and ground state.", "r²SCAN can give a metal moments that are too large, or that the real one lacks, and can choose the wrong order."], "caution": "The crystal's structure or ground state is in some doubt; see the notes after the results.", "structure": {"cell": {"a": 2.879, "c": 14.817}, "sites": [["Zn", "3a", 0, 0, 0], ["Mn", "3a", 0, 0, 0.475], ["N", "3a", 0, 0, 0.8687]], "relaxed_in": "r²SCAN", "starting_structure": "a calculated one from the Alexandria database"}, "values": {"filled_shells": {"Zn 3d": {"electrons_per_atom": 9.9, "centre_eV": -7.43, "lower_mark_eV": -7.8, "upper_mark_eV": -6.6}, "Mn 3d": {"electrons_per_atom": 5.5, "centre_eV": -3.1, "lower_mark_eV": -5.8, "upper_mark_eV": -0.9}, "N 2p": {"electrons_per_atom": 4.3, "centre_eV": -4.54, "lower_mark_eV": -7.3, "upper_mark_eV": -1.6}}, "states_at_the_fermi_level_per_eV_per_atom": 0.37, "mean_states_per_eV_per_atom_in_ranges_from_the_fermi_level": {"−1.5 to 0 eV": 0.37, "−0.3 to 0 eV": 0.47, "0 to 0.3 eV": 0.33, "0 to 1.5 eV": 0.38}, "shares_at_the_fermi_level_percent": {"Mn 3d": 46, "N 2p": 17, "Zn 3d": 1, "the rest": 36}, "states_at_the_fermi_level_per_eV_per_atom_of_its_element": {"Zn 3d": 0.012, "Mn 3d": 0.51, "N 2p": 0.19}}, "ground_state": {"method": "r²SCAN", "program": "our DFT code", "energy_above_hull_meV_per_atom": 132, "magnetic_order": "antiferromagnetic"}, "notes_on_the_results": {"notes": ["Within 1.5 eV of the Fermi level the density of states, per eV and atom and averaged over about 0.1 eV, is highest (0.65) at +1.35 eV. Within 1.5 eV of the Fermi level it is lowest (0.17) at −1.05 eV.", "The remaining notes are on the crystal's structure and ground state.", "In its magnetic order, a distortion strains the crystal by up to 1.3% and shifts atoms by up to 0.02 Å, which is averaged out in the structure that is given."]}, "run_times": {"this_property": ["Our DFT code, r²SCAN single point with density of states (6 atoms, 1,183 k-points, 8,064-point k-mesh for the density of states, spin-polarised): 76 s on 16 vCPUs (AMD EPYC)."]}}